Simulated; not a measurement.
{"formula": "SrNb2O6", "space_group": "P2_1/c", "property": "point defect", "of": {"defect": "Ti on Nb's site", "site": ["Nb", "4e", 0.4765, 0.0336, 0.3573]}, "method": {"name": "HSE06 supercell at one k-point, with the atoms held where r²SCAN left them after a search in PBEsol, and corrected for its size", "program": "VASP 6.6.1, with our DFT code for the band gap and the permittivities, and pydefect 0.10.1 for the correction", "known_error": "Only two deep acceptors' levels were checked, which were 0.06 and 0.13 eV deeper than measured."}, "notes": ["The remaining notes are on the crystal's structure and ground state.", "In a wide-gap oxide of Ti, V, Nb, Ta, Mo or W, the gap in r²SCAN is typically 0 to 15% below the measured edge of absorption, by our tests."], "caution": "Some of these results are doubtful; see the notes after them.", "values": {"stable_charges": null, "transition_levels": null}, "structure": {"cell": {"a": 7.717, "b": 5.601, "c": 11.046, "beta": 90.32}, "sites": [["Sr", "4e", 0.2499, 0.0352, 0.0391], ["Nb", "4e", 0.0122, 0.5258, 0.144], ["Nb", "4e", 0.4765, 0.0336, 0.3573], ["O", "4e", 0.0336, 0.7187, 0.9743], ["O", "4e", 0.0483, 0.6373, 0.712], ["O", "4e", 0.2486, 0.1408, 0.3711], ["O", "4e", 0.2508, 0.0328, 0.6462], ["O", "4e", 0.4491, 0.6421, 0.7129], ["O", "4e", 0.4668, 0.7195, 0.9743]], "relaxed_in": "r²SCAN", "starting_structure": "a measured one from the Crystallography Open Database"}, "ground_state": {"method": "r²SCAN", "program": "our DFT code", "energy_above_hull_meV_per_atom": 0, "magnetic_order": "none"}, "notes_on_the_results": {"notes": ["Charges from +3 to −1 were calculated, in a supercell of 72 atoms whose images lie 9.5 Å apart. There, at one mean-value k-point, away from Γ, VASP relaxed 14 defect structures with PBEsol, and then, with r²SCAN, the best at each charge that the defect held. A relaxation stops, often at its first step in the second functional, once it is predicted to gain under 4 meV more in the first or 8 meV in the second, and that gain is counted. One that runs out of steps may have up to 50 meV left. The size correction (after Kumagai and Oba) uses a static permittivity of 16 to 51 by axis. Of two sites it is on the one that is lowest at a charge of −1, by 0.02 eV in PBEsol. Its other charges were started only there, and on another site its levels may differ.", "VASP then ran HSE06 on five of the defect's structures and on the perfect cell, with the atoms held. Those are the states that were stable in r²SCAN or might become so, and the hybrid hasn't tested any other charge. The valence-band top is the perfect cell's highest level, moved by r²SCAN's step from its k-point to the true top, and the gap of 4.5 eV is HSE06's by our DFT code.", "Its levels in HSE06 aren't settled, since not every run finished soundly.", "Counting from the valence-band top, the study from r²SCAN's energies, in the same gap, has (+3/+2) at 0.12 eV; (+2/−1) at 1.27 eV. Not all of that study's levels are settled.", "These further numbers aren't settled. By HSE06's own states, at +2, +1, 0 and −1, (+2/−1) lies 1.38 eV above the valence-band top."]}, "run_times": {"this_property": ["Our DFT code, r²SCAN single point, 2 runs (36 atoms): 22 s (24 k-points) and 54 s (90 k-points) on 4 vCPUs (Intel Xeon 6975P-C).", "Our DFT code, HSE06 single point (36 atoms, 18 k-points): 1.7 min on 16 vCPUs (AMD EPYC 9R45).", "Our DFT code, r²SCAN single point with band energies (36 atoms, 48 k-points, bands at 4 k-points): 35 s on 4 vCPUs (Intel Xeon 6975P-C).", "Our DFT code, r²SCAN DFPT Γ-point phonons, permittivity and Born charges with their ground state (36 atoms, 24 k-points, further k-points of its own for the field's response): 7 s on one H100 GPU.", "pydefect, finite-size charge corrections, 18 runs: 2 to 3 s each on 4 vCPUs, summing to 41 s.", "Its runs, timed or not, include those on the perfect crystal, and the semilocal search for the defect's structures."]}}